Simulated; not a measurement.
{"formula": "BaPb2GeCl8", "space_group": "P2/m", "property": "Bader charges", "method": {"name": "r²SCAN+rVV10, with Bader's analysis of the density", "program": "our DFT code", "known_error": "In our tests on over 100 crystals, our DFT code's and VASP's mean charges of an element differed by 0.01 e in the median, and by about 0.3 e at most, in perchlorates, where our DFT code's match a calculation with all the electrons."}, "notes": ["Sites are numbered by element in the order of the structure's list, and are given only where an element's atoms differ by 0.05 e or more.", "A Bader charge is not an oxidation state: in a salt it's usually smaller, and in an alloy it also counts how the atoms share the space.", "Our own script averages the atoms' charges, and gives any maximum of the density on a bond between two like atoms of a non-metal or metalloid to those atoms.", "The values leave out spin–orbit coupling.", "The remaining notes are on the crystal's structure and ground state.", "Without spin–orbit coupling, the gap in r²SCAN+rVV10 of a halide of Tl or Pb is typically about 10% too narrow.", "With spin–orbit coupling a gap in r²SCAN+rVV10 is usually too narrow, so it needn't be nearer the real one than the gap without."], "caution": "The crystal's structure or ground state is in some doubt; see the notes after the results.", "structure": {"cell": {"a": 6.923, "b": 9.542, "c": 5.107, "beta": 84.95}, "sites": [["Ba", "1a", 0, 0, 0], ["Pb", "2l", 0.5, 0.2632, 0.5], ["Ge", "1b", 0, 0.5, 0], ["Cl", "2m", 0.2585, 0, 0.4833], ["Cl", "2n", 0.2322, 0.5, 0.5332], ["Cl", "4o", 0.2505, 0.2732, 0.0263]], "relaxed_in": "r²SCAN+rVV10", "starting_structure": "a calculated one from the Alexandria database"}, "values": {"mean_charges_e": {"Ba": 1.61, "Pb": 1.38, "Ge": 1.23, "Cl": -0.7}, "charges_of_unlike_sites_e": {"Cl1": -0.75, "Cl2": -0.65, "Cl3": -0.7}, "mean_basin_volumes_Å3": {"Ba": 26.0, "Pb": 23.7, "Ge": 17.6, "Cl": 29.7}}, "ground_state": {"method": "r²SCAN+rVV10", "program": "our DFT code", "energy_above_hull_meV_per_atom": 87, "magnetic_order": "none"}, "notes_on_the_results": {"notes": ["The basins leave out 2% of the cell, where the density is under 0.001 electrons per bohr³.", "The remaining notes are on the crystal's structure and ground state.", "The crystal's relaxation moved far from the starting structure."]}, "run_times": {"this_property": ["Our DFT code, r²SCAN+rVV10 single point with Bader charges (12 atoms, 120 k-points): 18 s on 16 vCPUs (Intel Xeon)."]}}